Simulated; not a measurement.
{"formula": "In2MoSbO8", "space_group": "Cmmm", "property": "band gap", "method": {"name": "HSE06, without phonons or spin–orbit coupling", "program": "dft", "known_error": "In our one test on a magnet of a 4d or 5d metal HSE06's gap was about 2 eV wider than the measured one, and in 44 magnetic insulators of 3d metals it missed by 0.7 eV on average."}, "notes": ["Those differ slightly, which adds to the error of any difference between the runs, and can by itself fail a check.", "Whether the gap is direct is judged in the zone of the magnetic cell, which is twice as large as the crystal's primitive cell and folds its bands.", "Excitations within a partly filled d shell can absorb light far below this gap.", "Spin–orbit coupling, which is left out, may change this gap.", "An atomic sphere holds only a third to three quarters of a 4d or 5d ion's spin.", "The remaining notes are on the crystal's structure and ground state.", "The gap in r²SCAN+U may be too narrow, but a U on Mo or W can also open a gap in a crystal that is really a metal.", "r²SCAN+U can choose the wrong magnetic order, or give one to a crystal that really has none.", "A U can give moments to a compound with one d electron that really has none, as it does the metal SrVO₃, and VO₂, whose ions really pair."], "caution": "Some of these results are doubtful; see the notes after them.", "values": {"band_gap_eV": 2.67, "gap_type": "indirect", "least_direct_gap_eV": 2.85, "band_gap_with_spin_orbit_eV": null, "sizes_of_the_largest_moments_within_atomic_spheres_μB": {"Mo": 0.52}}, "structure": {"cell": {"a": 6.654, "b": 6.857, "c": 6.404}, "sites": [["In", "4k", 0, 0, 0.2505], ["Mo", "2b", 0.5, 0, 0], ["Sb", "2c", 0.5, 0, 0.5], ["O", "4g", 0.2155, 0, 0], ["O", "4h", 0.2077, 0, 0.5], ["O", "8n", 0, 0.3176, 0.2501]], "relaxed_in": "r²SCAN+U (U = 2.7 eV on Mo)", "starting_structure": "a calculated one from the Alexandria database"}, "ground_state": {"method": "r²SCAN+U", "program": "dft", "energy_above_hull_meV_per_atom": 6, "band_gap_eV": 2.41, "band_gap_with_spin_orbit_eV": 2.41, "magnetic_order": "antiferromagnetic"}, "notes_on_the_results": {"notes": ["HSE06 can hold up moments and open a false gap in a compound of a 4d or 5d metal that is really a metal, as many ruthenates and molybdates are.", "HSE06 with spin–orbit coupling isn't set up here for magnets. The change that the coupling makes in r²SCAN+U would leave a gap of 2.67 eV, but what it does to this partly filled shell there needn't hold in HSE06."]}, "run_times": {"this_property": ["HSE06 single point with band energies (24 atoms, 30 k-points, bands at 6 k-points, spin-polarised): 74 s on 16 vCPUs (AMD EPYC).", "PBEsol+U single point, 2 runs (24 atoms, 12 k-points, spin-polarised): 7 to 10 s each on 4 vCPUs (AMD EPYC).", "PBEsol+U search for the lowest filling of the orbitals (24 atoms, 12 k-points, spin-polarised, light settings): 30 s on 4 vCPUs (AMD EPYC).", "HSE06 single point with band energies (24 atoms, 30 k-points, bands at 6 k-points, spin-polarised): 6.3 min on 16 vCPUs (AMD EPYC).", "Together these used 2.1 vCPU-hours."]}}